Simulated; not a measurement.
{"material": "ScB₂ on GaAs(001)", "family": "metallic compounds on III–V and II–VI semiconductors", "design": {"semiconductor": "GaAs", "face": "(001)", "contact": "ScB2"}, "name": "ScB₂ on GaAs(001)", "semiconductor": "GaAs", "semiconductor_face": "(001)", "contact": "ScB2", "contact_structure": "relaxed from COD 1510831", "contact_space_group": "P6/mmm", "spin": "none, so any magnetic order is left out", "terminating_element": null, "segregated_element": null, "method": "Periodic cells of alternating semiconductor and contact, each with two interfaces and its own orientation of the contact, which takes the strain. The learned potential PET-MAD chose each cell's endings and arrangement. Our DFT code then relaxed all but the semiconductor's middle in r²SCAN (PAW, 480 eV). A barrier joins r²SCAN's Fermi level to the bulk's HSE06 band edges through the electrostatic potential in that middle, with spin–orbit coupling in the valence edge. It and the interface energy are means of the cell's two interfaces. The interface energy is against the bulk semiconductor and the strained contact, whose strain energy is the learned potential's, at the chemical potentials given, which are in the middle of any range that is left free, and against the pure element for any added atoms. That with no reservoir has each cell at the potentials that favour it least, of those that the two crystals allow. A relaxation has settled once its forces are under 0.12 eV/Å and the next step promises under 0.03 eV, or once they are under 0.35 eV/Å and two steps have gained under 0.03 eV.", "check_against_measurements": {"summary": "This method failed its comparison with measurements on such contacts. Against 47 published barriers of cleanly laid contacts on III–V crystals, nearly all pure metals and two on an antimony-covered face, it was 0.30 eV off (root mean square), and 0.19 eV too low on average. The difference between two contacts on one crystal was 0.22 eV off, which is worse than the 0.17 eV of predicting none, though the difference between two semiconductors under one metal did beat that. These compounds, the ordered alloys and interface energies are unchecked. So these values are this method's, and aren't known to be a real contact's.", "properties": {}}, "notes": ["with one cell, the barrier is that of the arrangement found, and another search could give a different one", "arsenic's chemical potential is against its layers as r²SCAN relaxed them, which lie much further apart than in grey arsenic", "every interface is clean and at 0 K; the search lets the outer 3 to 4 Å of each crystal mix, which for a reactive metal can take up most or all of the contact, as that may be only 11 Å thick", "the search is short and can miss the lowest arrangement, and the barriers have no image lowering or band bending", "the k-mesh is shifted to leave out the zone's centre, so states at a band's very edge aren't sampled; a negative barrier means that the Fermi level lies in the band, and its size is rough", "VASP supplied the band edges' small steps from the k-mesh to the true extrema, and the spin–orbit shift"], "caution": "Some of these results are doubtful; see the notes after them.", "electron_barrier_eV": 0.37, "hole_barrier_eV": 0.86, "hse06_band_gap_eV": 1.23, "interface_energy_J_per_m2": 0.7, "interface_energy_with_no_reservoir_J_per_m2": 2.16, "values_are": "means over the cells", "cells_without_a_result": 0, "barrier_standard_error_eV": 0.14, "barrier_standard_error_is": "from the 0.14 eV by which such a contact's cells usually scatter", "chemical_potentials_against_the_elements_eV": {"Ga": -0.45, "As": -0.45, "Sc": -1.37, "B": -0.69}, "cells": [{"contact_face": "(0001)", "contact_strains_percent": [4.2, 0.2], "area_angstrom2": 80.4, "formula": "As45B72Ga40Sc45", "electron_barrier_eV": 0.37, "hole_barrier_eV": 0.86, "interface_energy_J_per_m2": 0.7, "k_mesh": [6, 2, 1], "largest_force_eV_per_angstrom": 0.082, "relaxation_settled": true, "thickest_mixed_layer_angstrom": 0.0, "contact_atoms": 117, "contact_atoms_over_3.6_angstrom_from_the_semiconductors": 99, "structure_from_the_learned_potential": {"lattice_angstrom": [[4.01, 4.01, 0.0], [-12.029, 8.019, 0.0], [-4.663, 0.651, 40.759]], "species": ["B", "B", "B", "B", "B", "B", "B", "B", "B", "B", "B", "B", "B", "B", "B", "B", "B", "B", "Sc", "Sc", "Sc", "Sc", "Sc", "Sc", "Sc", "Sc", "Sc", "As", "As", "As", "As", "As", "Ga", "Ga", "Ga", "Ga", "Ga", "As", "As", "As", "As", "As", "Ga", "Ga", "Ga", "Ga", "Ga", "As", "As", "As", "As", "As", "Ga", "Ga", "Ga", "Ga", "Ga", "As", "As", "As", "As", "As", "Ga", "Ga", "Ga", "Ga", "Ga", "As", "As", "As", "As", "As", "Ga", "Ga", "Ga", "Ga", "Ga", "As", "As", "As", "As", "As", "Ga", "Ga", "Ga", "Ga", "Ga", "As", "As", "As", "As", "As", "Ga", "Ga", "Ga", "Ga", "Ga", "As", "As", "As", "As", "As", "Ga", "Ga", "Ga", "Ga", "Ga", "As", "As", "As", "As", "As", "Sc", "Sc", "Sc", "Sc", "Sc", "Sc", "Sc", "Sc", "Sc", "B", "B", "B", "B", "B", "B", "B", "B", "B", "B", "B", "B", "B", "B", "B", "B", "B", "B", "Sc", "Sc", "Sc", "Sc", "Sc", "Sc", "Sc", "Sc", "Sc", "B", "B", "B", "B", "B", "B", "B", "B", "B", "B", "B", "B", "B", "B", "B", "B", "B", "B", "Sc", "Sc", "Sc", "Sc", "Sc", "Sc", "Sc", "Sc", "Sc", "B", "B", "B", "B", "B", "B", "B", "B", "B", "B", "B", "B", "B", "B", "B", "B", "B", "B", "Sc", "Sc", "Sc", "Sc", "Sc", "Sc", "Sc", "Sc", "Sc"], "cartesian_positions_angstrom": [[-8.367, 5.724, -15.116], [-7.94, 10.579, -15.111], [-3.496, 6.137, -15.112], [0.092, 5.289, -15.102], [-0.784, 2.149, -15.093], [-4.369, 3.009, -15.093], [-7.486, 8.843, -15.093], [0.96, 1.695, -15.085], [-8.827, 7.475, -15.082], [-5.249, 6.594, -15.079], [-6.604, 5.261, -15.074], [-3.032, 4.373, -15.067], [-5.701, 8.388, -15.065], [-2.15, 7.48, -15.062], [-10.609, 7.921, -15.059], [2.31, 3.026, -15.055], [-1.246, 3.934, -15.048], [1.875, 4.823, -15.046], [-7.026, 7.107, -13.426], [-4.818, 4.736, -13.413], [-9.312, 9.236, -13.41], [-0.34, 0.287, -13.38], [-2.517, 2.604, -13.379], [-3.93, 7.957, -13.384], [0.518, 3.575, -13.373], [-1.758, 5.726, -13.356], [-6.125, 10.153, -13.351], [-3.888, 6.113, -11.402], [-8.124, 5.881, -11.405], [-7.97, 10.187, -11.386], [-0.047, 1.971, -11.381], [-0.012, 5.878, -11.376], [-6.003, 6.001, -10.033], [1.992, 2.03, -9.964], [-2.01, 1.986, -9.904], [-1.982, 5.995, -9.873], [-6.024, 10.032, -9.871], [-6.033, 7.981, -8.546], [-5.992, 4.033, -8.539], [-10.002, 8.05, -8.517], [2.001, 3.996, -8.497], [-2.017, 3.988, -8.487], [-4.011, 8.017, -7.127], [-12.015, 8.022, -7.098], [-8.011, 8.013, -7.087], [-0.005, 3.998, -7.081], [-4.018, 4.019, -7.078], [-0.0, 1.996, -5.672], [-8.022, 6.001, -5.686], [-8.013, 10.024, -5.681], [-0.003, 6.012, -5.677], [-4.007, 6.026, -5.68], [-6.015, 10.024, -4.253], [-2.005, 6.015, -4.253], [-6.015, 6.015, -4.253], [2.005, 2.005, -4.253], [-2.005, 2.005, -4.253], [-10.024, 8.019, -2.835], [-6.015, 4.01, -2.835], [-6.015, 8.019, -2.835], [2.005, 4.01, -2.835], [-2.005, 4.01, -2.835], [-4.01, 8.019, -1.418], [0.0, 4.01, -1.418], [-4.01, 4.01, -1.418], [-8.019, 8.019, -1.418], [0.0, 0.0, -1.418], [-8.019, 6.015, 0.0], [0.0, 6.015, 0.0], [-4.01, 6.015, 0.0], [-8.019, 10.024, 0.0], [0.0, 2.005, 0.0], [-2.005, 6.015, 1.418], [2.005, 2.005, 1.418], [-2.005, 2.005, 1.418], [-6.015, 6.015, 1.418], [-6.015, 10.024, 1.418], [-2.005, 8.019, 2.835], [2.005, 4.01, 2.835], [-2.005, 4.01, 2.835], [-6.015, 8.019, 2.835], [-10.024, 8.019, 2.835], [0.0, 4.01, 4.253], [-8.019, 8.019, 4.253], [0.0, 0.0, 4.253], [-4.01, 4.01, 4.253], [-4.01, 8.019, 4.253], [0.009, 6.018, 5.685], [-8.019, 10.027, 5.676], [-0.016, 2.003, 5.678], [-4.014, 6.009, 5.68], [-8.013, 6.015, 5.671], [1.992, 2.015, 7.074], [-6.005, 10.032, 7.079], [-2.003, 6.011, 7.087], [-6.019, 6.005, 7.099], [-2.006, 2.01, 7.124], [-10.012, 8.034, 8.482], [-6.004, 8.027, 8.498], [-2.042, 8.002, 8.518], [1.978, 3.99, 8.532], [-1.973, 4.03, 8.541], [-4.023, 4.023, 9.869], [-8.007, 12.012, 9.873], [-8.01, 8.031, 9.894], [-4.039, 8.041, 9.969], [0.01, 4.0, 10.022], [-7.9, 10.037, 11.374], [-7.984, 6.079, 11.379], [-4.166, 5.964, 11.387], [-0.104, 1.891, 11.395], [0.125, 6.118, 11.399], [-4.124, 4.102, 13.348], [-7.711, 11.766, 13.354], [-5.564, 9.485, 13.37], [-6.286, 6.336, 13.376], [-1.931, 1.908, 13.38], [-8.6, 8.509, 13.377], [1.299, 2.792, 13.402], [-3.204, 7.284, 13.413], [-1.077, 5.001, 13.424], [-6.814, 8.129, 15.043], [-9.934, 7.24, 15.044], [2.56, 4.133, 15.054], [-5.9, 4.573, 15.056], [-5.017, 7.692, 15.053], [-2.361, 3.677, 15.061], [-10.371, 9.026, 15.061], [0.766, 4.577, 15.066], [-0.563, 3.222, 15.072], [-1.446, 6.802, 15.079], [-3.687, 9.044, 15.078], [-2.815, 5.46, 15.089], [-9.009, 10.364, 15.087], [-8.148, 6.776, 15.089], [-7.278, 9.913, 15.096], [-0.109, 1.472, 15.103], [-4.552, 5.914, 15.106], [0.305, 6.342, 15.109], [-7.695, 11.703, 16.858], [-8.588, 8.58, 16.856], [-1.904, 1.901, 16.862], [1.216, 2.794, 16.86], [-4.132, 4.129, 16.865], [-1.014, 5.018, 16.864], [-6.36, 6.358, 16.858], [-3.24, 7.251, 16.861], [-5.471, 9.473, 16.855], [-7.254, 9.913, 18.611], [-8.145, 6.794, 18.612], [2.548, 4.121, 18.611], [-10.373, 9.022, 18.61], [0.32, 6.349, 18.616], [-0.571, 3.23, 18.614], [-5.918, 4.568, 18.613], [-2.799, 5.459, 18.615], [-5.027, 7.686, 18.611], [-9.917, 7.25, 18.609], [-6.798, 8.142, 18.609], [-0.116, 1.46, 18.614], [-9.026, 10.369, 18.611], [-2.343, 3.687, 18.614], [0.776, 4.579, 18.613], [-4.571, 5.915, 18.615], [-1.453, 6.806, 18.615], [-3.681, 9.034, 18.612], [-7.696, 11.703, 20.377], [-8.587, 8.585, 20.377], [-1.904, 1.903, 20.379], [1.215, 2.793, 20.379], [-4.132, 4.13, 20.381], [-1.013, 5.021, 20.381], [-6.359, 6.358, 20.379], [-3.241, 7.249, 20.38], [-5.468, 9.476, 20.377], [-7.254, 9.914, 22.141], [-8.145, 6.795, 22.14], [2.548, 4.122, 22.141], [-10.373, 9.023, 22.141], [0.318, 6.351, 22.144], [-0.572, 3.232, 22.141], [-5.917, 4.568, 22.146], [-2.799, 5.46, 22.146], [-5.026, 7.686, 22.142], [-9.917, 7.252, 22.14], [-6.798, 8.143, 22.142], [-0.117, 1.461, 22.141], [-9.026, 10.371, 22.138], [-2.344, 3.689, 22.145], [0.774, 4.58, 22.144], [-4.571, 5.916, 22.143], [-1.452, 6.807, 22.144], [-3.68, 9.034, 22.143], [-7.694, 11.706, 23.894], [-8.587, 8.586, 23.894], [-1.908, 1.903, 23.897], [1.214, 2.795, 23.894], [-4.13, 4.134, 23.904], [-1.015, 5.022, 23.902], [-6.36, 6.358, 23.899], [-3.238, 7.252, 23.902], [-5.471, 9.475, 23.896]]}, "structure_relaxed_in_r2scan": {"lattice_angstrom": [[4.01, 4.01, 0.0], [-12.029, 8.019, 0.0], [-4.665, 0.653, 40.678]], "species": ["B", "B", "B", "B", "B", "B", "B", "B", "B", "B", "B", "B", "B", "B", "B", "B", "B", "B", "Sc", "Sc", "Sc", "Sc", "Sc", "Sc", "Sc", "Sc", "Sc", "As", "As", "As", "As", "As", "Ga", "Ga", "Ga", "Ga", "Ga", "As", "As", "As", "As", "As", "Ga", "Ga", "Ga", "Ga", "Ga", "As", "As", "As", "As", "As", "Ga", "Ga", "Ga", "Ga", "Ga", "As", "As", "As", "As", "As", "Ga", "Ga", "Ga", "Ga", "Ga", "As", "As", "As", "As", "As", "Ga", "Ga", "Ga", "Ga", "Ga", "As", "As", "As", "As", "As", "Ga", "Ga", "Ga", "Ga", "Ga", "As", "As", "As", "As", "As", "Ga", "Ga", "Ga", "Ga", "Ga", "As", "As", "As", "As", "As", "Ga", "Ga", "Ga", "Ga", "Ga", "As", "As", "As", "As", "As", "Sc", "Sc", "Sc", "Sc", "Sc", "Sc", "Sc", "Sc", "Sc", "B", "B", "B", "B", "B", "B", "B", "B", "B", "B", "B", "B", "B", "B", "B", "B", "B", "B", "Sc", "Sc", "Sc", "Sc", "Sc", "Sc", "Sc", "Sc", "Sc", "B", "B", "B", "B", "B", "B", "B", "B", "B", "B", "B", "B", "B", "B", "B", "B", "B", "B", "Sc", "Sc", "Sc", "Sc", "Sc", "Sc", "Sc", "Sc", "Sc", "B", "B", "B", "B", "B", "B", "B", "B", "B", "B", "B", "B", "B", "B", "B", "B", "B", "B", "Sc", "Sc", "Sc", "Sc", "Sc", "Sc", "Sc", "Sc", "Sc"], "cartesian_positions_angstrom": [[-8.361, 5.723, -15.09], [-7.946, 10.585, -15.086], [-3.501, 6.131, -15.084], [0.099, 5.285, -15.074], [-0.782, 2.154, -15.062], [-4.379, 3.014, -15.074], [-7.478, 8.842, -15.067], [0.956, 1.686, -15.046], [-8.826, 7.473, -15.061], [-5.25, 6.597, -15.044], [-6.61, 5.26, -15.035], [-3.034, 4.378, -15.043], [-5.708, 8.381, -15.041], [-2.142, 7.483, -15.036], [-10.608, 7.93, -15.037], [2.318, 3.03, -15.026], [-1.248, 3.924, -15.036], [1.865, 4.82, -15.019], [-7.045, 7.092, -13.434], [-4.815, 4.756, -13.42], [-9.284, 9.237, -13.436], [-0.342, 0.303, -13.38], [-2.554, 2.608, -13.414], [-3.928, 7.945, -13.388], [0.518, 3.549, -13.383], [-1.737, 5.709, -13.392], [-6.13, 10.154, -13.389], [-3.877, 6.1, -11.374], [-8.129, 5.858, -11.382], [-7.975, 10.192, -11.373], [-0.053, 1.978, -11.336], [-0.01, 5.874, -11.357], [-6.005, 5.999, -10.027], [2.001, 2.03, -9.959], [-2.022, 1.985, -9.9], [-1.968, 5.991, -9.876], [-6.033, 10.036, -9.882], [-6.037, 7.987, -8.538], [-5.989, 4.027, -8.528], [-10.008, 8.046, -8.509], [1.998, 3.997, -8.488], [-2.016, 3.989, -8.479], [-4.011, 8.017, -7.133], [-12.021, 8.02, -7.098], [-8.014, 8.01, -7.087], [-0.004, 3.996, -7.078], [-4.016, 4.02, -7.074], [-0.0, 1.995, -5.662], [-8.023, 6.0, -5.678], [-8.013, 10.022, -5.674], [-0.004, 6.012, -5.668], [-4.009, 6.03, -5.673], [-6.015, 10.024, -4.253], [-2.005, 6.015, -4.253], [-6.015, 6.015, -4.253], [2.005, 2.005, -4.253], [-2.005, 2.005, -4.253], [-10.024, 8.019, -2.835], [-6.015, 4.01, -2.835], [-6.015, 8.019, -2.835], [2.005, 4.01, -2.835], [-2.005, 4.01, -2.835], [-4.01, 8.019, -1.418], [0.0, 4.01, -1.418], [-4.01, 4.01, -1.418], [-8.019, 8.019, -1.418], [0.0, 0.0, -1.418], [-8.019, 6.015, 0.0], [0.0, 6.015, 0.0], [-4.01, 6.015, 0.0], [-8.019, 10.024, 0.0], [0.0, 2.005, 0.0], [-2.005, 6.015, 1.418], [2.005, 2.005, 1.418], [-2.005, 2.005, 1.418], [-6.015, 6.015, 1.418], [-6.015, 10.024, 1.418], [-2.005, 8.019, 2.835], [2.005, 4.01, 2.835], [-2.005, 4.01, 2.835], [-6.015, 8.019, 2.835], [-10.024, 8.019, 2.835], [0.0, 4.01, 4.253], [-8.019, 8.019, 4.253], [0.0, 0.0, 4.253], [-4.01, 4.01, 4.253], [-4.01, 8.019, 4.253], [0.013, 6.017, 5.682], [-8.018, 10.028, 5.671], [-0.016, 2.003, 5.675], [-4.009, 6.007, 5.677], [-8.011, 6.014, 5.665], [1.994, 2.009, 7.08], [-6.002, 10.025, 7.084], [-1.996, 6.008, 7.093], [-6.016, 6.003, 7.104], [-2.003, 2.003, 7.138], [-10.004, 8.027, 8.488], [-6.002, 8.023, 8.497], [-2.032, 8.0, 8.52], [1.988, 3.98, 8.537], [-1.974, 4.028, 8.547], [-4.02, 4.024, 9.898], [-7.995, 11.989, 9.889], [-8.0, 8.034, 9.91], [-4.035, 8.022, 9.973], [0.015, 3.996, 10.037], [-7.882, 10.026, 11.373], [-8.002, 6.067, 11.353], [-4.183, 5.964, 11.39], [-0.088, 1.866, 11.391], [0.152, 6.114, 11.401], [-4.133, 4.114, 13.411], [-7.705, 11.747, 13.413], [-5.541, 9.491, 13.404], [-6.312, 6.342, 13.402], [-1.922, 1.912, 13.41], [-8.614, 8.553, 13.436], [1.273, 2.794, 13.441], [-3.209, 7.26, 13.459], [-1.062, 5.02, 13.458], [-6.814, 8.142, 15.044], [-9.927, 7.244, 15.06], [2.552, 4.131, 15.057], [-5.915, 4.578, 15.064], [-5.025, 7.686, 15.042], [-2.354, 3.684, 15.068], [-10.381, 9.034, 15.073], [0.766, 4.588, 15.061], [-0.576, 3.225, 15.061], [-1.446, 6.805, 15.085], [-3.682, 9.049, 15.072], [-2.813, 5.46, 15.099], [-9.015, 10.38, 15.092], [-8.162, 6.779, 15.083], [-7.277, 9.911, 15.102], [-0.107, 1.479, 15.112], [-4.559, 5.927, 15.108], [0.301, 6.341, 15.116], [-7.696, 11.708, 16.857], [-8.593, 8.578, 16.852], [-1.906, 1.902, 16.863], [1.217, 2.801, 16.858], [-4.136, 4.129, 16.861], [-1.019, 5.011, 16.858], [-6.36, 6.362, 16.856], [-3.241, 7.256, 16.856], [-5.475, 9.47, 16.852], [-7.266, 9.908, 18.609], [-8.158, 6.787, 18.605], [2.539, 4.117, 18.594], [-10.383, 9.018, 18.6], [0.306, 6.342, 18.616], [-0.581, 3.225, 18.598], [-5.927, 4.563, 18.597], [-2.81, 5.455, 18.608], [-5.036, 7.682, 18.59], [-9.913, 7.26, 18.592], [-6.796, 8.153, 18.596], [-0.111, 1.472, 18.613], [-9.019, 10.379, 18.602], [-2.34, 3.698, 18.599], [0.777, 4.589, 18.605], [-4.565, 5.926, 18.61], [-1.446, 6.815, 18.599], [-3.679, 9.044, 18.607], [-7.694, 11.706, 20.355], [-8.59, 8.583, 20.355], [-1.906, 1.9, 20.356], [1.213, 2.796, 20.354], [-4.133, 4.132, 20.358], [-1.017, 5.016, 20.358], [-6.36, 6.357, 20.353], [-3.241, 7.254, 20.356], [-5.472, 9.471, 20.354], [-7.265, 9.908, 22.112], [-8.157, 6.787, 22.097], [2.539, 4.116, 22.107], [-10.382, 9.018, 22.112], [0.308, 6.344, 22.11], [-0.582, 3.224, 22.099], [-5.926, 4.562, 22.114], [-2.809, 5.456, 22.117], [-5.034, 7.68, 22.103], [-9.912, 7.259, 22.105], [-6.795, 8.153, 22.112], [-0.112, 1.472, 22.11], [-9.019, 10.382, 22.092], [-2.339, 3.697, 22.113], [0.778, 4.589, 22.118], [-4.565, 5.928, 22.104], [-1.447, 6.816, 22.101], [-3.678, 9.044, 22.118], [-7.689, 11.71, 23.848], [-8.588, 8.585, 23.847], [-1.913, 1.898, 23.851], [1.214, 2.794, 23.844], [-4.128, 4.134, 23.856], [-1.019, 5.02, 23.853], [-6.364, 6.354, 23.849], [-3.235, 7.253, 23.852], [-5.478, 9.471, 23.851]]}}], "notes_on_the_results": {"notes": ["in cell 1 the two interfaces together are rich in the semiconductor's anions, as the search could choose among a face's endings and add atoms; a real contact with fewer to draw on could have another barrier", "the search could add or remove atoms at the chemical potentials given, as if from a reservoir, and the interface energy includes what that gained; had the two crystals been their only source, with pure elements left over, the same cells would give 2.16 J/m², or less if those elements reacted in turn", "the calculated gap is 0.2 to 0.4 eV narrower than the measured one"]}, "run_times": ["structure search with the learned potential PET-MAD, 8 runs (167 to 259 atoms): 639 to 1,539 s each on 16 vCPUs (AMD EPYC, Intel Xeon).", "r²SCAN relaxation in our DFT code (202 atoms): 252 s on 16 vCPUs (Intel Xeon).", "r²SCAN single point in our DFT code (202 atoms): 678 s on 60 vCPUs (Intel Xeon)."]}